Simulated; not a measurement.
{"step": "SiH3* → SiH2* + H*", "face": "C54-TiSi₂(111)", "about": "Part of a network of reactions for the thermal atomic layer deposition of TiSi2 on itself. The slab was cut from the crystal at rev-vdW-DF2's lattice (a = 4.805, b = 8.267, c = 8.541 Å), and is 6.9 Å thick, with its lowest 42% of atoms held and Si outermost. In rev-vdW-DF2 it had the lowest surface energy of 26 endings of 9 low-index faces that aren't polar, each in its smallest cell, at chemical potentials midway between those of the film's equilibria with its two neighbouring solids. In rev-vdW-DF2's tests of this slab with Cl, CO and an adatom, a finer k-mesh than the energies' moved an energy of adsorption by up to 0.01 eV (1.1%), a wider cell (where the site was the same) by 0.006 eV (0.5%), and more held layers by 0.04 eV (3.5%), where the percentages are of those energies' mean size. The film is taken to be this form of the crystal, though it may grow in another, or be amorphous.", "method": "Plane-wave PAW DFT in our DFT code. rev-vdW-DF2 made the structures and vibrations, from starts that learned potentials proposed, and r²SCAN+rVV10, optB88-vdW and RPBE are single points on those structures. optB88-vdW is close kin to rev-vdW-DF2, so their agreement shows little, and RPBE has no dispersion, so it binds large fragments too weakly. A star marks what is adsorbed. Each fragment is alone in its cell on a clean face, where a film that grows is crowded and rough. Energies are electronic, with no zero-point energy unless they say so. The slab is Ti24Si48, with its lowest 30 atoms held, in a cell of 1.36 nm² by 22.5 Å, with a dipole correction. Its k-mesh is 2×2 shifted for structures and 3×3 for energies, which are extrapolated from a Gaussian smearing of 0.2 eV. Each energy had a search for lower electronic states. rev-vdW-DF2's also tested for a magnet, and the other methods have spin only where it found one. Wavenumbers are with the slab held still, so by the reduced mass the stretch of a bond to one of its atoms is too low, by up to about half where that atom is much the lighter. Reactants and products are each at their lowest found, and apart, from runs that aren't among those timed here. Atoms count as bonded within 1.22 times the sum of their covalent radii plus 0.1 Å, and hollows of different stacking aren't told apart.", "search": "The learned potential PET-MAD began 18 scans and 40 guesses with the bonds half made, and refined the lowest, which it also tried at 24 other places. Another learned potential climbed from 32 copies of the lowest tops. DFT tried 4 of the lowest paths, and a lower one may exist. Moves between sites and conformers are taken to be faster than the step. One calculator jumped between all these structures, which is the likely cause of any warning on its trajectory's energy.", "known_errors": ["Against 15 barriers of small molecules on Ru, Rh, Ir and NiAl, derived from measurements (three are those of functionals that match molecular beams, one of them RPBE), the mean absolute error was 0.41 eV (46% of the mean size) in rev-vdW-DF2, 0.50 (55%) in r²SCAN+rVV10, 0.35 (39%) in optB88-vdW and 0.16 (18%) in RPBE. On average rev-vdW-DF2 put the 7 from the gas 0.56 eV (77%) too low, the 5 splittings on the surface 0.29 eV (31%) too low and the 3 recombinations 0.28 eV (22%) too high. In rev-vdW-DF2, 29 differences between them of over 0.2 eV (0.87 on average) were 58% off, and 86% had the right sign. So rev-vdW-DF2 missed our pass mark (0.2 eV and 25%, with differences under 50% off and 85% right in sign). RPBE met it. Trends between faces are barely tested. No measured case had a halogen, a precursor or a large ligand, or was on Mo or a silicide.", "A random 162 steps were searched again on PET-MAD alone, about three times as hard and from another seed. In rev-vdW-DF2 its top was over 0.1 eV lower (about 14% of a typical barrier) in 24, and that much higher in 11. Only 10 of the lower ones were converged saddles that lead to the products, and those were at most 0.5 eV lower.", "As a test of the program alone, VASP made r²SCAN+rVV10 single points on the same structures for 1099 steps of smaller fragments without spin. Its barriers differed from our DFT code's by a mean 0.004 eV (0.6% of their mean size), and by at most 0.03."], "outcome": "The top is a saddle that was converged on DFT's forces, with a negative curvature along its mode. DFT relaxations from its two sides gave the structures before and after it. Those could stop at 0.05 eV/Å, so either may be a shelf and no true minimum.", "top_above_the_reactants_eV": {"rev-vdW-DF2": 0.2, "r²SCAN+rVV10": 0.26, "optB88-vdW": 0.23, "RPBE": 0.16, "range": "0.10 eV, 47% of their mean size (0.06 eV without RPBE)"}, "reaction_energy_eV": {"rev-vdW-DF2": -0.19, "r²SCAN+rVV10": -0.22, "optB88-vdW": -0.15, "RPBE": -0.12, "range": "0.10 eV, 59% of their mean size (0.07 eV without RPBE)", "signs": "agree"}, "rates": {"about": "By transition-state theory, at kT/h over the highest in free energy of the top and the two sides, with no tunnelling, diffusion or count of equivalent paths. Where two fragments meet, a constant is per site, and is to be multiplied by both coverages. The adsorbate's atoms vibrate harmonically on a rigid slab, with imaginary modes and those under 50 cm⁻¹ raised to that, which understates the entropy of what is loosely bound.", "°C": [200, 300, 400], "forward": {"rev-vdW-DF2_zero_point_change_to_the_top_eV": -0.05, "rev-vdW-DF2_prefactor_over_the_top_at_300_°C_per_s": "3.9e+12", "log10_rate_constant_per_s": {"rev-vdW-DF2": [10.9, 11.3, 11.5], "r²SCAN+rVV10": [10.4, 10.8, 11.1], "optB88-vdW": [10.7, 11.0, 11.3], "RPBE": [11.4, 11.7, 11.9], "range": [1.0, 0.9, 0.8], "range_without_RPBE": [0.5, 0.5, 0.4]}}, "backward": {"rev-vdW-DF2_zero_point_change_to_the_top_eV": -0.01, "rev-vdW-DF2_prefactor_over_the_top_at_300_°C_per_s": "5.0e+12", "log10_rate_constant_per_s": {"rev-vdW-DF2": [8.6, 9.4, 9.9], "r²SCAN+rVV10": [7.7, 8.6, 9.3], "optB88-vdW": [8.8, 9.5, 10.0], "RPBE": [9.8, 10.4, 10.7], "range": [2.1, 1.8, 1.4], "range_without_RPBE": [1.1, 0.9, 0.7]}}}, "in_rev-vdW-DF2": {"apart": {"SiH3*": "Si to 1 Si and 1 Ti; H to 1 Ti", "H*": "H to 1 Si and 1 Ti", "SiH2*": "Si to 2 Si and 1 Ti"}, "along_the_path": {"before": {"eV_against_the_top_on_the_structures_mesh": -0.1, "parting_Si1–H2_Å": 1.67, "bonded": "Si to 1 Si and 1 Ti; H to 1 Si"}, "top": {"eV_against_the_top_on_the_structures_mesh": 0.0, "parting_Si1–H2_Å": 2.4, "bonded": "Si to 2 Si and 1 Ti; H to 1 Si"}, "after": {"eV_against_the_top_on_the_structures_mesh": -0.01, "parting_Si1–H2_Å": 2.95, "bonded": "Si to 1 Si and 1 Ti; H to 1 Si"}}, "at_the_top": {"bonds_to_the_slab_Å": {"Si1–Ti(s)": [2.49], "Si1–Si(s)": [2.59, 2.74], "H2–Si(s)": [1.55]}, "own_bonds_Å": {"Si1–H3": 1.5, "Si1–H4": 1.5}, "bader_charge_e": -0.66, "bader_charges_e": {"Si1": 1.24, "H2": -0.61, "H3": -0.64, "H4": -0.64}, "work_function_eV": {"clean": 4.68, "with_it": 4.69}, "d_band_centre_of_the_bonded_atoms_when_clean_eV": 1.13, "largest_move_of_a_slab_atom_Å": 0.44, "wavenumbers_cm-1": "62i 91 290 351 426 472 523 613 926 1801 2084 2097", "structure_Å": "Si1 0.00 0.00 1.44; H2 1.45 1.88 1.79; H3 0.73 -0.99 2.31; H4 -0.85 0.82 2.36; Ti(s) 0.00 0.26 -1.04; Si(s) 1.31 2.10 0.26; Si(s) -1.60 -1.48 0.04"}}, "run_times": ["a search for a fragment's poses with the learned potential PET-MAD (76 atoms): 189 s on 16 vCPUs (AMD EPYC).", "a search for a step's saddles with the learned potential PET-MAD (76 atoms): 734 s on 16 vCPUs (AMD EPYC).", "rev-vdW-DF2 search for a saddle and its ends in our DFT code, with the learned potential PET-MAD choosing the steps, 2 runs (76 atoms): 314 to 627 s each on 16 vCPUs (AMD EPYC).", "rev-vdW-DF2 relaxation of a slab in our DFT code (72 atoms): 25 s on 16 vCPUs (AMD EPYC).", "rev-vdW-DF2 single point on a slab in our DFT code, with a search for lower electronic states, 3 runs (72 to 76 atoms): 15 to 213 s each on 16 vCPUs (AMD EPYC).", "r²SCAN+rVV10 single point on a slab in our DFT code, with a search for lower electronic states, 2 runs (72 to 76 atoms): 68 to 144 s each on 16 vCPUs (AMD EPYC).", "optB88-vdW single point on a slab in our DFT code, with a search for lower electronic states, 2 runs (72 to 76 atoms): 23 to 47 s each on 16 vCPUs (AMD EPYC).", "RPBE single point on a slab in our DFT code, with a search for lower electronic states, 2 runs (72 to 76 atoms): 31 to 40 s each on 16 vCPUs (AMD EPYC).", "searches for saddles and their ends with a learned potential, and not DFT (76 atoms): 15 s on one shared H100.", "rev-vdW-DF2 force constants of an adsorbate by finite differences in our DFT code (76 atoms): 336 s on 16 vCPUs (AMD EPYC)."]}